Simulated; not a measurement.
{"formula": "LiNbO3", "space_group": "P2_1/c", "property": "refractive index and optical absorption", "method": {"name": "r²SCAN by independent particles, moved to HSE06's gap, without excitons, local fields, phonons or spin–orbit coupling", "program": "dft", "known_error": "In our tests on 54 crystals with direct gaps over 1.2 eV, it missed the refractive index measured below the gap by 3% on average, while Abbe numbers were about a quarter too high, and absorption near the edge was often only half the measured."}, "notes": ["The onsets share the error of HSE06's gap. In our tests on 35 oxides of early transition metals to which it gave over 4 eV, HSE06's gap was always wider than the measured one, mostly an edge of absorption, by 1.0 eV on average.", "The remaining notes are on the crystal's structure and ground state.", "A real form can lie above another if it is made at high pressure or temperature. DFT can also misrank two forms, as r²SCAN puts rutile above anatase, and hcp Co above bcc.", "In a wide-gap oxide of Ti, V, Nb, Ta, Mo or W, the gap in r²SCAN is typically 0 to 15% below the measured edge of absorption, by our tests."], "values": {"refractive_index_at_long_wavelengths": 2.03, "electronic_permittivity": 4.13, "refractive_index_at_589_nm": 2.09, "refractive_index_at_589_nm_by_polarisation": {"at 18° from a": 2.0, "along b": 2.1, "at 18° from c": 2.15}, "birefringence_at_long_wavelengths": 0.141, "birefringence_at_589_nm": 0.153, "abbe_number": 28, "onset_of_direct_absorption_at_1_per_μm_eV": 4.95, "onset_above_band_gap_eV": 0.06, "onset_of_direct_absorption_at_10_per_μm_eV": 5.12, "direct_absorption_at_589_nm_per_μm": 0, "efficiency_of_an_ideal_solar_cell_0.5_μm_thick_by_direct_absorption_percent": 0.0}, "measured": ["Measured on LiNbO3 (R3c): electronic permittivity 4.5 (single crystal, at 1060 nm, square of refractive index at 1.06 um).", "Measured on LiNbO3 (R3c): refractive index 2.21 (at 1550 nm).", "Measured on LiNbO3 (ferroelectric, trigonal, R3c): refractive index 2.286 (single crystal, at 633 nm, in the basal plane).", "Measured on LiNbO3 (R3c): refractive index 2.23.", "Measured on LiNbO3 (R3c): refractive index 2.286 (single crystal, n0).", "Measured on LiNbO3 (R3c): refractive index 2.3 (single crystal, at 632.8 nm, in the basal plane).", "Measured on LiNbO3 (R3c): size of the birefringence 0.09 (single crystal, at 589 nm).", "Measured on LiNbO3 (R3c): size of the birefringence 0.086 (single crystal, at 633 nm).", "Measured on LiNbO3 (R3c): size of the birefringence 0.0898 (single crystal, at 650 nm)."], "structure": {"cell": {"a": 6.2, "b": 8.199, "c": 9.443, "beta": 90.13}, "sites": [["Li", "4e", 0.0185, 0.1861, 0.4812], ["Li", "4e", 0.274, 0.1146, 0.731], ["Nb", "4e", 0.2376, 0.0011, 0.2429], ["Nb", "4e", 0.4978, 0.6979, 0.4984], ["O", "4e", 0.0097, 0.0308, 0.6604], ["O", "4e", 0.1984, 0.1592, 0.0977], ["O", "4e", 0.2315, 0.687, 0.6046], ["O", "4e", 0.3184, 0.1932, 0.3656], ["O", "4e", 0.434, 0.6313, 0.8749], ["O", "4e", 0.4372, 0.514, 0.3697]], "relaxed_in": "r²SCAN", "starting_structure": "a calculated one from the Alexandria database"}, "ground_state": {"method": "r²SCAN", "program": "dft", "energy_above_hull_meV_per_atom": 29, "magnetic_order": "none"}, "notes_on_the_results": {"notes": ["Every transition is moved up by 1.06 eV, which makes the least direct gap 4.95 eV, as in HSE06. The band gap in HSE06 is 4.89 eV, and without phonons nothing is absorbed between the two.", "The transition across r²SCAN's least direct gap, at Γ, is forbidden or nearly so: its Kane energy 2|p|²/m is under 0.01 eV. The first transition at that point whose mean Kane energy is 1 eV or more lies 0.71 eV higher.", "Some polarisation reaches 1 per μm at 4.95 eV, and at 5.08 eV all of them do, a spread of 0.13 eV. The first polarisation lies at 19° from c and the last at 17° from a, 88° apart.", "Up to 12 eV, the mean ε₂, smoothed by 0.1 eV, has peaks of 5.8 at 6.2 eV, 6.6 at 7.0 eV and 5.4 at 10.4 eV.", "The remaining notes are on the crystal's structure and ground state.", "The crystal lies 29 meV per atom above another structure of this formula, a measured one (COD 2101175) in space group R3c."]}, "run_times": {"this_property": ["HSE06 single point with band energies (40 atoms, 12 k-points, bands at 8 k-points): 39 s on 16 vCPUs (AMD EPYC).", "r²SCAN single point with independent-particle optics (40 atoms, 40 k-points, 285 bands, k·p interpolation between the k-points): 52 s on 16 vCPUs (AMD EPYC).", "r²SCAN single point with independent-particle optics (40 atoms, 40 k-points, 1 k-point for the optics, 105 empty bands): 26 s on 16 vCPUs (AMD EPYC).", "Together these used 31 vCPU-minutes."]}}